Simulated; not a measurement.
{"formula": "Mg2SnSiN4", "space_group": "I-42m", "property": "Seebeck coefficient against doping and temperature", "of": {"carriers": "electrons"}, "method": {"name": "Boltzmann equation at a constant relaxation time, on r²SCAN's bands with spin–orbit coupling", "program": "The DFT code and BoltzTraP2 26.3.1", "known_error": "In our only tests with gaps over 1 eV in r²SCAN, on three oxides and TiCoSb, whose gaps reach 2.2 eV, it fell short of all 14 measured coefficients, typically by a third."}, "notes": ["BoltzTraP2 interpolated the bands from 107 k-points that symmetry leaves distinct, and misses further points near the edges by about 1 meV.", "Each mass is that of one parabolic band with as many electrons and the same conductivity or Seebeck coefficient.", "The values without an axis are for grains of all orientations side by side.", "While one sign of carrier conducts, the coefficient depends on how the relaxation time changes with energy, and not on its length. The second set of values has scattering in proportion to the density of states, which in doped crystals missed measurements by more, nearly always falling short, and sometimes had the wrong sign.", "The highest power factor is sought among the dopings of 10¹⁷ to 10²¹ per cm³ that give the coefficient the carriers' own sign, and leave the Fermi level within 0.5 eV of the gap.", "Doping only moves the Fermi level in the static crystal's bands, which is crude at 10²¹ per cm³. Phonon drag and polarons are left out, and whether the crystal can be so doped or so heated isn't calculated.", "The remaining notes are on the crystal's structure and ground state.", "The gap in r²SCAN is typically 20 to 30% too narrow, by our tests."], "caution": "Some of these results are doubtful; see the notes after them.", "values": {"net_doping_per_cm3": [1e+18, 1e+19, 1e+20, 1e+21], "seebeck_coefficient_microvolt_per_K": {"300 K": [-319, -141, -38, null], "600 K": [-410, -220, -75, null], "900 K": [-465, -271, -108, null]}, "seebeck_coefficient_with_scattering_by_density_of_states_microvolt_per_K": {"300 K": [-269, -101, -18, null], "600 K": [-358, -171, -39, null], "900 K": [-409, -217, -62, null]}, "seebeck_coefficient_by_axis_microvolt_per_K": {"a": {"300 K": [-320, -141, -38, null], "600 K": [-410, -220, -75, null], "900 K": [-466, -272, -108, null]}, "c": {"300 K": [-319, -140, -38, null], "600 K": [-410, -219, -74, null], "900 K": [-464, -270, -106, null]}}, "conductivity_over_relaxation_time_1e18_per_ohm_m_s": {"300 K": [0.11, 1.0, 8.9, null], "600 K": [0.1, 0.99, 8.7, null], "900 K": [0.096, 0.94, 8.4, null]}, "conductivity_over_relaxation_time_by_axis_1e18_per_ohm_m_s": {"a": {"300 K": [0.11, 1.1, 9.6, null], "600 K": [0.11, 1.1, 9.4, null], "900 K": [0.1, 1.0, 9.1, null]}, "c": {"300 K": [0.09, 0.88, 7.4, null], "600 K": [0.085, 0.83, 7.3, null], "900 K": [0.08, 0.79, 7.0, null]}}, "fermi_level_above_the_conduction_band_bottom_eV": {"300 K": [-0.03, 0.06, 0.27, null], "600 K": [-0.12, 0.02, 0.27, null], "900 K": [-0.22, -0.03, 0.25, null]}, "conductivity_mass_in_electron_masses": {"300 K": [0.26, 0.27, 0.32, null], "600 K": [0.28, 0.28, 0.32, null], "900 K": [0.29, 0.3, 0.33, null]}, "seebeck_mass_in_electron_masses": {"300 K": [0.26, 0.26, 0.28, null], "600 K": [0.26, 0.26, 0.28, null], "900 K": [0.27, 0.27, 0.28, null]}, "highest_power_factor_over_relaxation_time_1e10_W_per_m_K2_s": {"300 K": 2.1, "600 K": 5.7, "900 K": 10}, "doping_at_that_power_factor_per_cm3": {"300 K": 1e+19, "600 K": 3e+19, "900 K": 6e+19}, "seebeck_coefficient_at_that_power_factor_microvolt_per_K": {"300 K": -136, "600 K": -134, "900 K": -137}, "gap_of_these_bands_eV": 1.82}, "structure": {"cell": {"a": 4.511, "c": 9.482}, "sites": [["Mg", "4d", 0, 0.5, 0.25], ["Sn", "2a", 0, 0, 0], ["Si", "2b", 0, 0, 0.5], ["N", "8i", 0.2196, 0.2196, 0.3866]], "relaxed_in": "r²SCAN", "starting_structure": "a calculated one from the Alexandria database"}, "ground_state": {"method": "r²SCAN", "program": "dft", "energy_above_hull_meV_per_atom": 74, "magnetic_order": "none"}, "notes_on_the_results": {"notes": ["The bands have a gap of 1.82 eV, against a gap of 1.82 eV without spin–orbit coupling.", "Within 0.3 eV of their bottom, the conduction bands have minima at Γ (one valley).", "A null Seebeck coefficient at one doping is where the Fermi level would lie over 0.5 eV beyond the gap, which wasn't calculated."]}, "run_times": {"this_property": ["r²SCAN+SOC single point with band energies, 2 runs (8 atoms, 5×5×5 k-mesh): 11 s (bands at 48 k-points) and 14 s (bands at 82 k-points) on 16 vCPUs (Intel Xeon).", "r²SCAN+SOC single point with band energies (8 atoms, 5×5×5 k-mesh, bands at 17 k-points): 10 s on 4 vCPUs (Intel Xeon).", "BoltzTraP2, band interpolation and Boltzmann transport (8 atoms, 10 bands, 107 irreducible k-points): 12 s on 4 vCPUs (Intel Xeon).", "BoltzTraP2, band interpolation and search for valleys (8 atoms, 10 bands, 107 irreducible k-points): 4 s on 4 vCPUs (AMD EPYC).", "Together these used 8.4 vCPU-minutes."]}}